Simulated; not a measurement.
{"formula": "K2NdP2S7", "space_group": "P2_1/c", "property": "surface energy and band edges", "of": {"face": "(1 0 -3)", "termination": "KS (out of K4S8), with half a plane of S at 0.39 Å, PS at 1.16 Å, Nd at 2.29 Å, P at 2.69 Å, half a plane of S at 2.87 Å, K3S7 (out of K4S8) at 3.13 Å and 2 S at 3.45 Å beneath it as cut"}, "method": {"name": "r²SCAN+rVV10 on a slab, with HSE06 for the band edges that are marked so", "program": "our DFT code", "known_error": "In our tests on ten faces, ionisation energies were on average 0.4 eV off in HSE06 and 0.8 in r²SCAN, and up to 1.1 and 1.7 too low (MgO), and seven faces' affinities 0.3 and 0.4 eV off on average, and up to 0.9 and 1.2; the surface energy is untested."}, "notes": ["The band edges given are the crystal's own.", "Broken P–P bonds may be left dangling, and a face that rebonds can have a far lower energy and other band edges.", "The surface stress is rough: in our test on one face of a metal, it went from 0.8 to 1.9 N/m with the mesh and the thickness.", "The cut isn't flat, but goes round some atoms.", "The cut breaks 16.5 K–S (3.21 to 3.78 Å), 1.0 Nd–S (3.13 Å) and 0.5 P–P (2.20 Å) bonds per nm², for the two new faces together.", "The band edges leave out the 4f levels of Nd, which may really lie in the gap and set the ionisation energy or the affinity.", "The slab is bare and stoichiometric. A learned potential (PET-OMat) chose its cut and starting positions, from which r²SCAN+rVV10 relaxed it, with its middle held. A reconstruction may have been missed.", "The remaining notes are on the crystal's structure and ground state.", "Nd is calculated as trivalent, with its 4f electrons held in the core, so their moment and levels are left out. Its PAW file is pslibrary's, regenerated with an added f projector that was set by agreement with VASP.", "The gap in r²SCAN+rVV10 is usually too narrow, but the 4f levels that are left out, above all Pr's and Tb's, can really lie inside a wide gap, and make the real one narrower still."], "caution": "Some of these results are doubtful; see the notes after them.", "values": {"surface_energy_J_per_m2": 0.35, "ionisation_energy_eV": 5.5, "electron_affinity_eV": 2.91, "ionisation_energy_hse06_eV": 5.92, "electron_affinity_hse06_eV": 2.62, "work_function_eV": 4.07, "gap_at_face_eV": 0.0, "tensile_surface_stress_averaged_over_directions_N_per_m": 0.3, "outer_atoms_move_out_from_slab_middle_A": {"S": -0.13, "K": -0.42}}, "structure": {"cell": {"a": 8.94, "b": 6.816, "c": 20.722, "beta": 107.63}, "sites": [["K", "4e", 0.1599, 0.0277, 0.3092], ["K", "4e", 0.2497, 0.5068, 0.4918], ["Nd", "4e", 0.339, 0.0295, 0.6506], ["P", "4e", 0.0411, 0.0081, 0.455], ["P", "4e", 0.4283, 0.5137, 0.3315], ["S", "4e", 0.041, 0.2396, 0.5991], ["S", "4e", 0.0688, 0.7439, 0.0986], ["S", "4e", 0.2111, 0.0112, 0.7622], ["S", "4e", 0.2745, 0.0302, 0.4936], ["S", "4e", 0.4131, 0.072, 0.2204], ["S", "4e", 0.4345, 0.7446, 0.394], ["S", "4e", 0.4803, 0.2273, 0.8918]], "relaxed_in": "r²SCAN+rVV10", "starting_structure": "a measured one from the Crystallography Open Database", "slab": {"atoms": 144, "thickness_A": 18.6, "surface_cell": {"a": 6.82, "b": 28.5, "gamma": 90.0}}}, "ground_state": {"method": "r²SCAN+rVV10", "program": "our DFT code", "energy_above_hull_meV_per_atom": 0, "magnetic_order_without_4f_moments": "none"}, "notes_on_the_results": {"notes": ["The face has states of its own at the Fermi level. Moments or a larger reconstruction could open a gap and lower the energy.", "HSE06 was run on a mesh that is coarse for a slab with no gap, so its band edges are less sure.", "Another cut of this face gives 0.28 J/m².", "The remaining notes are on the crystal's structure and ground state.", "Learned potentials relaxed some other structures of this formula and put them higher, and DFT didn't calculate them, so one may still be lower."]}, "run_times": {"this_property": ["The learned potential PET-OMat, first guess at the structure, which DFT may not use (48 atoms): 11 s on 4 vCPUs (AMD EPYC).", "The learned potential PET-OMat, screening and relaxations of candidate slabs, 4 runs: from 2.1 min (at most 128 atoms, 1 face) to 14 min (at most 128 atoms, 12 faces) on 16 vCPUs, summing to 23 min.", "Our DFT code, r²SCAN+rVV10 relaxation in a fixed cell, 12 runs (cell with vacuum): from 45 s (48 atoms, 6 k-points, 8 steps) to 14 min (144 atoms, 12 k-points, 8 steps) on 16 vCPUs (Intel Xeon), summing to 40 min.", "Our DFT code, r²SCAN+rVV10 single point, 20 runs: from 11 s (48 atoms, 18 k-points) to 6.4 min (144 atoms, 16 k-points, cell with vacuum) on 16 vCPUs, summing to 23 min.", "Our DFT code, r²SCAN+rVV10 single point with band energies, 5 runs: from 8 s (48 atoms, 9 k-points, bands at 1 k-point) to 6.1 min (144 atoms, 3 k-points, bands at 10 k-points, cell with vacuum) on 16 vCPUs (Intel Xeon), summing to 13 min.", "Our DFT code, HSE06 single point with band energies (48 atoms, 4 k-points, bands at 2 k-points): 3.9 min on 32 vCPUs (Intel Xeon).", "Our DFT code, HSE06 single point, 3 runs (96 atoms, cell with vacuum): from 1.7 h (2 k-points) to 3.4 h (3 k-points) on 32 vCPUs (Intel Xeon), summing to 7.1 h.", "Our DFT code, HSE06 single point, 2 runs (48 atoms, cell with vacuum): 21 min (4 k-points) and 28 min (9 k-points) on 16 vCPUs (Intel Xeon).", "Together these used 268 vCPU-hours.", "These runs were for 5 cuts of its faces together."]}}